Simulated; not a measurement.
{"formula": "Sr3CoTa2O9", "space_group": "P-3m1", "property": "Bader charges", "method": {"name": "r²SCAN+U (U = 2.3 eV on Co), with Bader's analysis of the density", "program": "our DFT code", "known_error": "In our tests on over 100 crystals, our DFT code's and VASP's mean charges of an element differed by 0.01 e in the median, and by about 0.3 e at most, in perchlorates, where our DFT code's match a calculation with all the electrons."}, "notes": ["Sites are numbered by element in the order of the structure's list, and are given only where an element's atoms differ by 0.05 e or more.", "A Bader charge is not an oxidation state: in a salt it's usually smaller, and in an alloy it also counts how the atoms share the space.", "Our own script averages the atoms' charges, and gives any maximum of the density on a bond between two like atoms of a non-metal or metalloid to those atoms.", "The values leave out spin–orbit coupling.", "The remaining notes are on the crystal's structure and ground state.", "In our tests on oxides, the gap in r²SCAN with a U missed measured ones by 0.5 eV on average, and was about as often too wide as too narrow.", "r²SCAN+U can choose the wrong magnetic order, or give one to a crystal that really has none."], "values": {"mean_charges_e": {"Sr": 1.65, "Co": 1.45, "Ta": 2.96, "O": -1.37}, "charges_of_unlike_sites_e": {"O1": -1.41, "O2": -1.35}, "mean_basin_volumes_Å3": {"Sr": 16.4, "Co": 8.5, "Ta": 8.7, "O": 13.2}}, "structure": {"cell": {"a": 5.663, "c": 6.984}, "sites": [["Sr", "1a", 0, 0, 0], ["Sr", "2d", "1/3", "2/3", 0.3406], ["Co", "1b", 0, 0, 0.5], ["Ta", "2d", "1/3", "2/3", 0.8229], ["O", "3e", 0.5, 0, 0], ["O", "6i", 0.17, 0.83, 0.6735]], "relaxed_in": "r²SCAN+U (U = 2.3 eV on Co)", "starting_structure": "a calculated one, made by putting other elements into a structure from the Materials Project or the Crystallography Open Database and relaxing it with the learned potential PET-OMat"}, "ground_state": {"method": "r²SCAN+U", "program": "our DFT code", "energy_above_hull_meV_per_atom": 0, "magnetic_order": "antiferromagnetic"}, "run_times": {"this_property": ["Our DFT code, r²SCAN+U single point with Bader charges (30 atoms, 144 k-points, spin-polarised): 82 s on 16 vCPUs (AMD EPYC)."]}}